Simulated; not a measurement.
{"formula": "YSc2MgCu4", "space_group": "R-3m", "property": "orbital make-up of the electronic states", "method": {"name": "r²SCAN, with Löwdin's projections of the states", "program": "our DFT code", "known_error": "In our tests on 61 crystals, our DFT code and VASP agreed within 0.05 eV on a centre and 1 point on a share nine times in ten, but another choice of orbitals often changes a share by 10 to 60% of itself, and typically moves a centre by 0.1 eV, or by 0.3 for an early metal's d and 0.7 for a metal's p."}, "notes": ["Our DFT code projects the states on free atoms' orbitals, made orthogonal by Löwdin's method, and our own script averages over energy, so counts and shares are approximate.", "A shell's centre is the mean energy of the middle 80% of its filled states, over all its element's atoms, and its marks are the means around their 10% and 90% points. Its count includes its share of the bonds, so a formally empty shell has one too.", "Energies are from the Fermi level, and states are counted down to −12 eV, or −17 for Y 4d and Sc 3d. A shell may have gaps between its marks, so its centre is a mean and needn't be a level. Weight in a distant band can pull a mark far out, and the centre too.", "Densities of states are of both spins, and are converged to about 5%, except beside narrow peaks and in dips. Those at the Fermi level are averaged over about 0.1 eV, so beside a steep edge they take in its tail.", "The rest of the states lies in shells that aren't named, such as most elements' outer s, or in no orbital, as between the atoms. Most metals' empty p shells aren't projected on, so their neighbours' counts and shares take in part of that weight.", "The d shells of Y and Sc are wide enough to take in part of the neighbours' states, so their weight in the filled states and at the Fermi level can be too high."], "values": {"filled_shells": {"Y 4d": {"electrons_per_atom": 2.4, "centre_eV": -1.98, "lower_mark_eV": -4.2, "upper_mark_eV": -0.3}, "Sc 3d": {"electrons_per_atom": 2.0, "centre_eV": -1.8, "lower_mark_eV": -4.1, "upper_mark_eV": -0.2}, "Cu 3d": {"electrons_per_atom": 9.7, "centre_eV": -3.27, "lower_mark_eV": -3.8, "upper_mark_eV": -2.7}}, "states_at_the_fermi_level_per_eV_per_atom": 0.6, "mean_states_per_eV_per_atom_in_ranges_from_the_fermi_level": {"−1.5 to 0 eV": 0.51, "−0.3 to 0 eV": 0.56, "0 to 0.3 eV": 0.6, "0 to 1.5 eV": 0.62}, "shares_at_the_fermi_level_percent": {"Sc 3d": 44, "Y 4d": 16, "Cu 3d": 8, "the rest": 33}, "states_at_the_fermi_level_per_eV_per_atom_of_its_element": {"Y 4d": 0.79, "Sc 3d": 1.05, "Cu 3d": 0.091}}, "structure": {"cell": {"a": 4.552, "c": 23.574}, "sites": [["Y", "3a", 0, 0, 0], ["Sc", "6c", 0, 0, 0.2428], ["Mg", "3b", 0, 0, 0.5], ["Cu", "6c", 0, 0, 0.1233], ["Cu", "6c", 0, 0, 0.3889]], "relaxed_in": "r²SCAN", "starting_structure": "a calculated one from the Alexandria database"}, "ground_state": {"method": "r²SCAN", "program": "our DFT code", "energy_above_hull_meV_per_atom": 52, "magnetic_order": "none"}, "notes_on_the_results": {"notes": ["Within 1.5 eV of the Fermi level the density of states, per eV and atom and averaged over about 0.1 eV, is highest (0.84) at +0.80 eV. It stays above half of that from −0.97 to +1.28 eV. Within 1.5 eV of the Fermi level it is lowest (0.28) at −1.45 eV."]}, "run_times": {"this_property": ["Our DFT code, r²SCAN single point with density of states (8 atoms, 9×9×9 k-mesh, 17×17×17 k-mesh for the density of states): 29 s on 16 vCPUs (AMD EPYC)."]}}